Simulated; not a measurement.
{"formula": "TiNb2Te4", "space_group": "C2/m", "property": "magnetic moments under pressure", "method": {"name": "r²SCAN, from cells of slightly less and more volume with the shape and atoms relaxed, at 0 K", "program": "dft", "known_error": "In our tests of r²SCAN on three strongly magnetic metals, the net moment's fall with pressure was within 12% of the measured one in two of them, but three times too small in YFe₂, and in 29 crystals whose d ln m/d ln V was 1 or more, another meta-GGA found no magnetic order in half, and typically differed by a factor of two in the rest."}, "notes": ["The values leave out spin–orbit coupling.", "The remaining notes are on the crystal's structure and ground state.", "r²SCAN can give a metal moments that are too large, or that the real one lacks, and can choose the wrong order."], "caution": "The crystal's structure or ground state is in some doubt; see the notes after the results.", "structure": {"cell": {"a": 15.021, "b": 3.722, "c": 6.815, "beta": 114.99}, "sites": [["Ti", "2a", 0, 0, 0], ["Nb", "4i", 0.2557, 0, 0.3291], ["Te", "4i", 0.1016, 0, 0.4476], ["Te", "4i", 0.3593, 0, 0.0224]], "relaxed_in": "r²SCAN", "starting_structure": "a calculated one from the Alexandria database"}, "values": {"log_moment_slope_with_log_volume": 0.79, "hydrostatic_bulk_modulus_GPa": 67.5}, "ground_state": {"method": "r²SCAN", "program": "dft", "energy_above_hull_meV_per_atom": 5, "magnetic_order": "ferromagnetic", "kind_of_order_is_decided_in_this_method": false}, "notes_on_the_results": {"notes": ["With 2% less and more volume (steps of 0.02 in ln V), and the shape and atoms relaxed, in the same magnetic order, the pressure changes by +1.43 and −1.27 GPa, which is a bulk modulus of 67.5 GPa. Each 1% of volume changes a by 0.38%, b by 0.35% and c by 0.30%, and the angles too.", "The integral of the spin density's size, which is 0.25 μB per atom, changes by −1.69% when squeezed and by +1.47% when stretched, so d ln m/d ln V is 0.79. The net moment changes by +0.001 and +0.011 μB per formula unit.", "The remaining notes are on the crystal's structure and ground state.", "The magnetic order is undecided, since the lowest states are too close to rank with confidence."]}, "run_times": {"this_property": ["r²SCAN relaxation in a fixed cell, 9 runs (7 atoms, 512 k-points, spin-polarised): from 29 s (2 steps) to 56 s (5 steps) on 16 vCPUs, summing to 6.7 min."]}}